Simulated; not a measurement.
{"formula": "La6CrGe2Se14", "space_group": "P1", "property": "refractive index and optical absorption", "method": {"name": "r²SCAN+rVV10 by independent particles, moved to HSE06's gap, without excitons, local fields, phonons or spin–orbit coupling", "program": "dft", "known_error": "We have no test on magnets, and in our tests on 54 other crystals with direct gaps over 1.2 eV, it missed the refractive index measured below the gap by 3% on average."}, "notes": ["HSE06 can open a false gap in a magnetic chalcogenide, pnictide or intermetallic compound of V, Cr, Fe, Co or Ni that is really a metal, or make a real gap far too wide: in one of our tests three times the measured one.", "The onsets share the error of HSE06's gap. In our tests on 44 magnetic insulators of 3d metals, HSE06 missed the measured gap, mostly an edge of absorption, by 0.7 eV on average, and was usually too wide.", "Coordinates of k are in the reciprocal axes of the conventional cell.", "The remaining notes are on the crystal's structure and ground state.", "Without a U, the gap in r²SCAN+rVV10 of a compound with moments on an open d shell can be several times too narrow.", "r²SCAN+rVV10 can choose the wrong magnetic order, or give one to a crystal that really has none."], "caution": "Some of these results are doubtful; see the notes after them.", "values": {"refractive_index_at_long_wavelengths": 2.68, "electronic_permittivity": 7.19, "refractive_index_at_589_nm": 2.77, "refractive_index_at_589_nm_by_polarisation": {"at 59° from c": 2.67, "at 40° from c": 2.79, "at 28° from a": 2.87}, "birefringence_at_long_wavelengths": 0.041, "birefringence_at_589_nm": 0.198, "abbe_number": null, "onset_of_direct_absorption_at_1_per_μm_eV": 1.63, "onset_above_band_gap_eV": 0.09, "onset_of_direct_absorption_at_10_per_μm_eV": 3.4, "direct_absorption_at_589_nm_per_μm": 4.4, "efficiency_of_an_ideal_solar_cell_0.5_μm_thick_by_direct_absorption_percent": 22.2}, "structure": {"cell": {"a": 6.095, "b": 10.625, "c": 10.753, "alpha": 119.24, "beta": 90.44, "gamma": 90.03}, "sites": [["La", "1a", 0, 0, 0], ["La", "1a", 0.0016, 0.4183, 0.507], ["La", "1a", 0.0048, 0.9001, 0.4129], ["La", "1a", 0.4967, 0.1276, 0.7677], ["La", "1a", 0.4983, 0.6458, 0.8637], ["La", "1a", 0.5013, 0.5423, 0.2745], ["Cr", "1a", 0.7329, 0.7721, 0.636], ["Ge", "1a", 0.0817, 0.4421, 0.9703], ["Ge", "1a", 0.5885, 0.1033, 0.3047], ["Se", "1a", 0.2081, 0.1075, 0.3083], ["Se", "1a", 0.2303, 0.3564, 0.7391], ["Se", "1a", 0.2334, 0.6757, 0.1146], ["Se", "1a", 0.2346, 0.289, 0.0501], ["Se", "1a", 0.4844, 0.9394, 0.8988], ["Se", "1a", 0.5012, 0.8567, 0.4837], ["Se", "1a", 0.5027, 0.5334, 0.5502], ["Se", "1a", 0.7018, 0.4376, 0.9669], ["Se", "1a", 0.737, 0.87, 0.161], ["Se", "1a", 0.7391, 0.1896, 0.5359], ["Se", "1a", 0.7387, 0.2538, 0.2214], ["Se", "1a", 0.9658, 0.0102, 0.7275], ["Se", "1a", 0.9659, 0.6852, 0.7875], ["Se", "1a", 0.9828, 0.6067, 0.3754]], "relaxed_in": "r²SCAN+rVV10", "starting_structure": "a guess, made by putting other elements into another crystal's structure, and relaxing or resizing it with learned potentials"}, "ground_state": {"method": "r²SCAN+rVV10", "program": "dft", "energy_above_hull_meV_per_atom": 6, "magnetic_order": "ferromagnetic", "kind_of_order_is_decided_in_this_method": false}, "notes_on_the_results": {"notes": ["Every transition is moved up by 1.03 eV, which makes the least direct gap 1.62 eV, as in HSE06. The band gap in HSE06 is 1.54 eV, and without phonons nothing is absorbed between the two.", "The transition across r²SCAN+rVV10's least direct gap, at a point near k = (0.4, −0.33, 0.25), is weak: its Kane energy 2|p|²/m is 0.04 eV, as a mean over polarisations. The first transition at that point whose mean Kane energy is 1 eV or more lies 2.53 eV higher.", "Some polarisation reaches 1 per μm at 1.62 eV, and at 2.03 eV all of them do, a spread of 0.41 eV. The first polarisation lies at 45° from c and the last at 15° from a, 76° apart. In between, the strongest absorption falls back to 1.7 per μm, at 1.84 eV.", "Up to 9 eV, the mean ε₂, smoothed by 0.1 eV, has peaks of 1.0 at 2.1 eV and 11 at 6.1 eV.", "Light of 589 nm lies above the direct gap, so the index there is the real part of a complex one, which we haven't tested and which can change fast with the wavelength. The mean index rises by 0.0793 from 656 to 486 nm, for an Abbe number of 22.4, which doesn't count, since the crystal absorbs at or near those wavelengths.", "Sunlight (AM1.5G) offers 27.6 mA/cm² above the band gap of 1.54 eV, of which a film 500 nm thick on a mirror, with no reflection at its front, absorbs 19.5 by direct transitions. With only the radiative loss of a perfect absorber with that gap, a film's efficiency would be 22.2%. That is as uncertain as the absorption near the edge.", "The shift exceeds the gap that it corrects, so the strength of the absorption near the edge is uncertain. Where that absorption is strong, the index is uncertain too, even at long wavelengths. In a magnet one shift for all transitions is crude, and those within an ion's own shell, which colour many such crystals, are missing. r²SCAN+rVV10 misplaces the f levels of La, so the transitions from or to them are unreliable.", "The remaining notes are on the crystal's structure and ground state.", "The crystal's relaxation began in space group P3 with 23 atoms in the primitive cell, and didn't keep that symmetry.", "The magnetic order is undecided, since the lowest states are too close to rank with confidence."]}, "run_times": {"this_property": ["HSE06 single point with band energies (23 atoms, 12 k-points, bands at 9 k-points, spin-polarised): 2.6 min on 32 vCPUs (AMD EPYC).", "r²SCAN+rVV10 single point with independent-particle optics (23 atoms, 72 k-points, 36-point k-mesh for the optics, 354 bands, k·p interpolation between the k-points, spin-polarised): 5.3 min on 16 vCPUs (AMD EPYC).", "r²SCAN+rVV10 single point with independent-particle optics (23 atoms, 72 k-points, 1 k-point for the optics, 112 empty bands, spin-polarised): 5.2 min on 16 vCPUs (AMD EPYC).", "Together these used 4.2 vCPU-hours."]}}